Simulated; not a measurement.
{"formula": "K2MgNpO6", "space_group": "Fm-3m", "property": "optical response and colour of a metal", "method": {"name": "r²SCAN", "program": "dft", "known_error": "In our tests on 21 metals, its reflectance near 633 nm missed the measured one by 4 percentage points in the median, but by 19 to 28 in copper, TiN and AuAl₂, and in an earlier test by 38 in VN."}, "notes": ["The spectrum is that of independent particles, without local fields or spin–orbit coupling. The free electrons' damping isn't calculated, but taken as 0.1 eV. The transitions between bands are smeared by 0.1 eV, and their lifetimes, which would smooth peaks and dips, are left out.", "A reflectance is a flat surface's at normal incidence, and the colour is that of its mirror reflection in daylight. They and ε are means over polarisations. The film is free-standing and has that mean ε, and the sunlight is AM1.5G. The sphere is far smaller than the wavelength, and a value for a range is a mean over photon energy.", "These are the figures of the magnetic order that is given, and can change much with that order. The plasma energy and colour can be far off if the moments are false. Correlation, which makes the electrons of a narrow f band heavier, is left out, so the real plasma energies are probably lower. r²SCAN misplaces the f levels of Np, so the transitions from or to them are unreliable.", "The lowest plasmon is taken as the first energy at which ε₁ rises through zero with an ε₂ under 2, or under 5 if that zero is sharp. The strongest peak of energy loss can lie far higher.", "The remaining notes are on the crystal's structure and ground state.", "Without a U, r²SCAN can turn an insulating oxide or halide with moments into a metal.", "r²SCAN can give a metal moments that are too large, or that the real one lacks, and can choose the wrong order."], "caution": "The crystal's structure or ground state is in some doubt; see the notes after the results.", "values": {"unscreened_plasma_energy_of_free_electrons_eV": 0.87, "lowest_plasmon_eV": 1.04, "interband_onset_eV": null, "width_of_clear_window_above_plasmon_eV": 0.0, "reflectance_percent": {"450 nm": 26, "550 nm": 20, "633 nm": 17, "650 nm": 18}, "permittivity_at_633_nm": {"ε1": 5.1, "ε2": 2.2}, "interband_ε2": {"0.5 eV": 21, "0.75 eV": 7.3, "1 eV": 1.5, "1.25 eV": 0.71, "1.5 eV": 0.02, "2 eV": 1.9, "3 eV": 3.4, "5 eV": 3.1}, "colour_CIELAB": {"L*": 51, "a*": -2, "b*": -10, "C*": 10}, "sunlight_absorbed_by_an_opaque_piece_percent": 80, "daylight_through_a_10_nm_film_percent": 73, "absorption_of_a_small_sphere_in_water_um2_per_um3": {"400 to 700 nm": 13, "700 to 1350 nm": 4.9}, "mean_interband_ε2_from_800_to_2500_nm": 4.5}, "structure": {"cell": {"a": 8.182}, "sites": [["K", "8c", 0.25, 0.25, 0.25], ["Mg", "4a", 0, 0, 0], ["Np", "4b", 0.5, 0.5, 0.5], ["O", "24e", 0.2566, 0, 0]], "relaxed_in": "r²SCAN", "starting_structure": "a calculated one from the Alexandria database"}, "ground_state": {"method": "r²SCAN", "program": "dft", "energy_above_hull_meV_per_atom": 127, "magnetic_order": "ferromagnetic", "kind_of_order_is_decided_in_this_method": false}, "notes_on_the_results": {"notes": ["The mean ε₁ first rises through zero at 0.20 eV, but with an ε₂ of 15 that is too damped to count as a plasmon. The lowest zero that is sharp, or has little loss, is the plasmon at 1.04 eV.", "Up to 8 eV, the mean ε₂ of the transitions between bands has local peaks of 23 at 0.4 eV, 5.9 at 2.7 eV, 5.5 at 5.9 eV and 3.9 at 7.5 eV. It is already over 1 at 0.3 eV, the lowest energy that is looked at, so no onset is given. But it falls under 1 higher up. Counting only energies below 5 eV, it stays there longest from 1.19 eV, and that stretch ends at 1.75 eV. It is over 1 at the plasmon, so no clear window, in which it would stay under 1, opens there.", "Between 0.5 and 5 eV, a small sphere of it in water absorbs with its most prominent peak at 2.92 eV, where its cross-section for each volume is 30 μm² per μm³ and ε is 1.5 + 4.1i. The sphere's plasmon needs ε₁ near −3.5 and a small ε₂.", "The remaining notes are on the crystal's structure and ground state.", "The magnetic order is undecided, since the lowest states are too close to rank with confidence.", "Spin–orbit coupling takes the ground state's density of states at the Fermi level from 0.95 to 0.71 per eV per atom. So large a change may come from a sharp peak, and is then unreliable.", "Spin–orbit coupling takes the ground state's largest spin moment from 0.17 to 0.08 μB."]}, "run_times": {"this_property": ["r²SCAN single point with independent-particle optics (10 atoms, 864 k-points, 55 empty bands, k·p interpolation between the k-points, spin-polarised): 12 min on 4 vCPUs (Intel Xeon)."]}}